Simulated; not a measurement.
{"title": "On bare rutile GeO₂(110), Al(CH₃)₃ converts the oxide: one Ge atom leaves with CH₃ ligands, and the rest of the reagent stays", "sort": "conversion", "process": "A model of a step in thermal atomic layer etching. Materials and reagents are varied systematically, so this pair needn't be a known or workable etch.", "surface": "bare rutile GeO₂(110). The reacting atom is one of the top Ge atoms, chosen for its low coordination. It starts with 5 O as neighbours.", "notation": "Each energy is that of its equation's right side less the left, so it's negative where energy is released. What isn't in square brackets is a gas.", "series": [{"series": "On oxides, Al(CH₃)₃ converts the oxide: a metal atom leaves with CH₃ ligands, and the rest of the reagent stays", "what_changes": "the surface", "here": "bare rutile GeO₂(110)"}, {"series": "On the (110) face of a rutile dioxide, Al(CH₃)₃ converts the oxide: a metal atom leaves with CH₃ ligands, and the rest of the reagent stays", "what_changes": "the compound", "here": "GeO₂"}, {"series": "On bare rutile GeO₂(110), a reagent converts the oxide: one Ge atom leaves with CH₃ ligands, and the rest of the reagent stays", "what_changes": "the reagent", "here": "Al(CH₃)₃"}, {"series": "On bare rutile GeO₂(110), M(CH₃)₃ converts the oxide: one Ge atom leaves with CH₃ ligands, and the rest of the reagent stays", "what_changes": "the central atom M", "here": "Al"}], "method": {"slab": "The slab was cut from the bulk crystal, with 4 trilayers, of which the lowest 2 are held. Its back is bare and relaxed. For this record DFT relaxed all but the 96 held atoms of the slab's 192 (Ge₆₄O₁₂₈), in a periodic cell of 13.05 by 12.44 Å at 118° (1.43 nm²) that is 32.5 Å high.", "dft": "Plane-wave PAW DFT in our DFT code, with a cutoff of 570 eV (around which the plane waves fade out), the Γ point alone, Gaussian smearing of 0.02 eV and a dipole correction. Each gas is one molecule in a box, at the same cutoff. Structures were converged on r²SCAN+rVV10's own forces, to 0.03 eV/Å unless a doubt says otherwise, by our optimiser, in which a learned potential only chooses the next point. Each energy is then a single point with a search for lower electronic states, magnetic ones included. The values in HSE06-D3(BJ), rev-vdW-DF2, RPBE and ωB97M-V are such single points on r²SCAN+rVV10's structures, and not those methods' own minima or saddles. RPBE has no dispersion term, so can put a state that dispersion binds, as it does a large adsorbed molecule, far too high.", "search": "Each changed surface was searched with the potential PET-MAD-S 1.6, learned from r²SCAN without spin, with D3(BJ) added, in 624 relaxations from random starts, short hot dynamics, ligands placed anew and hops of anions. Only forms in which every ligand is whole and bonded to some metal atom or the new centre, and no other metal atom has moved by over 1.6 Å, were counted. Those counts include a deeper search, from new starts and with more moves of anions, for the surface with 2 Al in place of its Ge atom, and 2 CH₃ adsorbed. Molecules' shapes and spins were searched with the learned potential OrbMol-v2. DFT relaxed the lowest one or few of each, and its own lowest is given. A lower form may exist."}, "known_errors": ["This sort of step hasn't been checked against measurements on surfaces.", "A search with twice the effort and another seed led DFT to a form of one of the changed surfaces over 0.1 eV lower in 11 of 46 repeated cases (by up to 1.33 eV). Those repeats were made without any deeper search. On halides, slabs with 1.5 to 2.1 times the atoms changed 12 cases' energies by 0.076 eV on average (2.1% of their mean size), and by at most 0.22. VASP, on the same structures and where it found the same total moments, changed 26 cases' energies by 0.035 eV on average (1.3% of their mean size), and by at most 0.18. A finer k-mesh changed 24 cases' energies by 0.007 eV on average (0.2% of their mean size), and by at most 0.08.", "With two or more ligands on the atom, one search alone can miss a far lower form. ", "Molecules and crystals passed our check of the changes between like cases, against measured or tabulated enthalpies, which include the vibrations that these energies lack. r²SCAN+rVV10's mean errors, with their shares of the enthalpies' mean size, were 0.17 eV (5%) for 19 sublimations of halides, 0.10 eV (9%) for 13 gaseous dimers and adducts, 0.31 eV (33%) for 9 gas reactions that each exchange two to four F for Cl (half of it from InF₃ alone) and 0.33 eV (35%) for 4 reactions that form gaseous acetylacetonates. In the first two groups its values mostly lie above the enthalpies. On r²SCAN+rVV10's structures the four shares were 4, 8, 50 and 52% in HSE06-D3(BJ); 11, 10, 39 and 46% in rev-vdW-DF2; 43, 42, 41 and 53% in RPBE; 4, 5, 35 and 24% in ωB97M-V.", "Energies are electronic ones, extrapolated to no smearing, with no zero-point, thermal or entropy terms and no spin–orbit coupling. They hold for this slab and coverage, and the slab's size wasn't varied for this case.", "These are differences between minima. No barrier was calculated, nor any decomposition of the ligands, and each gas is the one written molecule, though some would condense or form larger ones.", "A conversion counts from the free reagent and the bare surface, so it includes the binding of all that stays. The merely adsorbed reagent may lie far lower, so a negative value doesn't show that the oxide is etched."], "doubts": ["Binding on this face changes with the number of layers. On the bare slab, split water is bound about 0.1 eV (7%) more weakly than with five or six."], "values": [{"quantity": "energy of the conversion", "definition": "[the starting surface] + 2 Al(CH₃)₃ → [the surface with 2 Al in place of its Ge atom, and 2 CH₃ adsorbed] + Ge(CH₃)₄", "eV": {"r²SCAN+rVV10": -8.75, "HSE06-D3(BJ)": -8.79, "rev-vdW-DF2": -8.43, "RPBE": -7.39, "ωB97M-V": -8.83}, "agreement": "The 4 methods with dispersion agree on the sign, and span 0.40 eV, or 5% of r²SCAN+rVV10's value. RPBE, without dispersion, has the same sign as r²SCAN+rVV10."}], "notes": ["In the search for the surface with 2 Al in place of its Ge atom, and 2 CH₃ adsorbed, the learned potential met a form 0.66 eV below its own lowest, in which a ligand broke up or bonded to another atom than a metal's, and which DFT didn't calculate. That form was passed over, so the state may be metastable."], "states": {"about": "All of these are r²SCAN+rVV10's, unless a key names another method. An atom's number is its place in the cell, and a bonded neighbour is any atom within about 1.3 times the sum of the covalent radii. A slab's gap and edges are those of the whole thin slab at its k-points, surface states and underside included, so they aren't the material's own. Where a molecule has no bound empty level, its LUMO is a state of its box. The dipole is the whole cell's, and is positive where its positive end is on top. Numbers differ from state to state. Positions are those of the reacting atom, its ligands and their bonded neighbours, or of the atoms around a vacancy, with the vacuum along +z.", "each": [{"state": "the starting surface", "formula": "Ge₆₄O₁₂₈", "bonded_neighbours_Å": {"Ge154": "O138 1.79, O175 1.87, O170 1.87, O178 1.87, O183 1.87"}, "bonds_that_tie_it_to_the_surface_Å": {"Ge154": [1.79, 1.87, 1.87, 1.87, 1.87]}, "bader_charges_e": {"Ge154": 2.53}, "gap_eV": {"r²SCAN+rVV10": 2.3, "HSE06-D3(BJ)": 3.5}, "band_edges_from_the_vacuum_eV": {"r²SCAN+rVV10": {"highest_filled": -8.28, "lowest_empty": -5.98}, "HSE06-D3(BJ)": {"highest_filled": -9.14, "lowest_empty": -5.64}}, "dipole_e_Å": 0.0, "positions_Å": "O138 6.08 6.84 14.67; Ge154 6.08 6.84 16.47; O170 6.79 8.54 16.76; O175 4.27 7.17 16.76; O178 7.89 6.50 16.76; O183 5.37 5.14 16.76"}, {"state": "Al(CH₃)₃", "formula": "AlC₃H₉", "bonded_neighbours_Å": {"Al1": "C2 1.95, C10 1.95, C6 1.95"}, "bader_charges_e": {"Al1": 2.35, "C10": -0.75}}, {"state": "the surface with 2 Al in place of its Ge atom, and 2 CH₃ adsorbed", "formula": "Al₂Ge₆₃C₂H₆O₁₂₈", "other_starts_relaxed_by_dft_lie_higher_by_eV": [0.02, 0.19, 0.24, 0.42, 0.62], "bonded_neighbours_Å": {"Al192": "O138 1.78, O169 1.84, O174 1.86, O177 1.89, O182 1.95", "Al193": "O190 1.82, O185 1.82, O182 1.87, C194 1.91, Ge164 2.49"}, "bonds_that_tie_it_to_the_surface_Å": {"Al192": [1.78, 1.84, 1.86, 1.89, 1.95], "Al193": [1.82, 1.82, 1.87]}, "ligands'_bonds_to_metal_atoms_Å": ["CH₃: C194–Al193 1.91", "CH₃: C198–Ge153 1.93"], "bader_charges_e": {"Al192": 2.59, "Al193": 2.49, "C194": -0.81, "C198": -0.4, "sum over the ligands": -0.98}, "gap_eV": {"r²SCAN+rVV10": 2.35, "HSE06-D3(BJ)": 3.55}, "band_edges_from_the_vacuum_eV": {"r²SCAN+rVV10": {"highest_filled": -7.24, "lowest_empty": -4.89}, "HSE06-D3(BJ)": {"highest_filled": -8.09, "lowest_empty": -4.54}}, "dipole_e_Å": 0.82, "positions_Å": "O138 6.08 6.81 14.68; Ge153 9.10 1.32 17.18; Ge164 6.41 3.22 16.52; O169 6.81 8.56 16.78; O174 4.24 7.20 16.72; O177 7.87 6.49 16.79; O182 5.32 5.18 16.99; O185 7.41 4.07 17.91; O190 5.13 2.83 17.92; Al192 6.06 6.91 16.46; Al193 5.75 4.38 18.62; C194 5.29 5.23 20.28; H195 5.72 6.24 20.33; H196 4.21 5.33 20.39; H197 5.66 4.67 21.14; C198 9.00 1.34 19.10; H199 9.84 0.76 19.47; H200 9.06 2.37 19.45; H201 8.07 0.88 19.43"}, {"state": "Ge(CH₃)₄", "formula": "GeC₄H₁₂", "bonded_neighbours_Å": {"Ge1": "C14 1.95, C2 1.95, C6 1.95, C10 1.95"}, "bader_charges_e": {"Ge1": 1.6, "C2": -0.39, "C6": -0.39, "C10": -0.39, "C14": -0.39}, "homo_lumo_gap_eV": {"r²SCAN+rVV10": 6.87, "HSE06-D3(BJ)": 7.11}, "positions_Å": "Ge1 8.57 8.57 8.50; C2 6.84 8.76 9.40; H3 6.03 8.68 8.68; H4 6.71 7.97 10.15; H5 6.77 9.72 9.90; C6 8.76 9.99 7.17; H7 8.72 10.97 7.65; H8 9.72 9.90 6.66; H9 7.96 9.94 6.43; C10 10.00 8.71 9.82; H11 9.96 9.68 10.33; H12 9.91 7.93 10.57; H13 10.97 8.62 9.34; C14 8.66 6.84 7.62; H15 8.56 6.03 8.34; H16 7.86 6.74 6.88; H17 9.61 6.72 7.10"}]}, "run_times": ["r²SCAN+rVV10 relaxation in our DFT code, with the learned potential PET-MAD choosing the steps, 7 runs (192 to 201 atoms): 78 to 423 s each on 16 vCPUs (AMD EPYC, Intel Xeon).", "r²SCAN+rVV10 single point in our DFT code, with a search for lower electronic states, 7 runs (192 to 201 atoms): 118 to 253 s each on 16 vCPUs (AMD EPYC, AMD EPYC 9755, Intel Xeon, Intel Xeon 6975P-C).", "search for low forms with the learned potential PET-MAD and D3(BJ), 5 runs (192 to 201 atoms): 3,869 to 8,402 s each on 16 vCPUs (AMD EPYC).", "rev-vdW-DF2 single point in our DFT code, with a search for lower electronic states, 2 runs (192 to 201 atoms): 149 to 152 s each on 16 vCPUs (AMD EPYC, AMD EPYC 9755).", "RPBE single point in our DFT code, with a search for lower electronic states, 2 runs (192 to 201 atoms): 104 to 113 s each on 16 vCPUs (AMD EPYC 9755, Intel Xeon 6975P-C).", "HSE06-D3(BJ) single point in our DFT code, with a search for lower electronic states, 2 runs (192 to 201 atoms): 20 to 27 s each on one H100.", "ωB97M-V single point in our DFT code, with a search for lower electronic states, 2 runs (192 to 201 atoms): 46 to 61 s each on one H100.", "search for a molecule's low forms with the learned potential OrbMol-v2, 2 runs (13 to 17 atoms): 18 to 41 s each on 8 vCPUs (AMD EPYC, Intel Xeon).", "r²SCAN+rVV10 relaxation of a molecule in our DFT code, with the learned potential OrbMol-v2 choosing the steps, 2 runs (13 to 17 atoms): 20 to 57 s each on 16 vCPUs (AMD EPYC, Intel Xeon).", "r²SCAN+rVV10 single point of a molecule in our DFT code, with a search for lower electronic states, 2 runs (13 to 17 atoms): 50 to 128 s each on 8 vCPUs (AMD EPYC, Intel Xeon).", "rev-vdW-DF2 single point of a molecule in our DFT code, with a search for lower electronic states, 2 runs (13 to 17 atoms): 33 to 43 s each on 8 vCPUs (AMD EPYC, AMD EPYC 9755).", "RPBE single point of a molecule in our DFT code, with a search for lower electronic states, 2 runs (13 to 17 atoms): 19 to 44 s each on 8 vCPUs (AMD EPYC, Intel Xeon).", "HSE06-D3(BJ) single point of a molecule in our DFT code, with a search for lower electronic states (13 atoms): 41 s on 8 vCPUs (AMD EPYC).", "a run of our DFT code that needed more memory (13 atoms): 31 s on 8 vCPUs (AMD EPYC).", "ωB97M-V single point of a molecule in our DFT code, with a search for lower electronic states (13 atoms): 19 s on one H200.", "HSE06-D3(BJ) single point of a molecule in our DFT code, with a search for lower electronic states (17 atoms): 52 s on 16 vCPUs (Intel Xeon 6975P-C).", "ωB97M-V single point of a molecule in our DFT code, with a search for lower electronic states (17 atoms): 146 s on 16 vCPUs (Intel Xeon 6975P-C)."]}